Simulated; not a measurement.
{"formula": "Sb3Te2S2", "space_group": "C2/m", "property": "Bader charges", "method": {"name": "r²SCAN+rVV10, with Bader's analysis of the density", "program": "our DFT code", "known_error": "In our tests on over 100 crystals, our DFT code's and VASP's mean charges of an element differed by 0.01 e in the median, and by about 0.3 e at most, in perchlorates, where our DFT code's match a calculation with all the electrons."}, "notes": ["Sites are numbered by element in the order of the structure's list, and are given only where an element's atoms differ by 0.05 e or more.", "A Bader charge is not an oxidation state: in a salt it's usually smaller, and in an alloy it also counts how the atoms share the space.", "Our own script averages the atoms' charges, and gives any maximum of the density on a bond between two like atoms of a non-metal or metalloid to those atoms.", "Electrons between the atoms, as in an electride, count as an atom's unless the density has a maximum there.", "The values leave out spin–orbit coupling."], "structure": {"cell": {"a": 14.147, "b": 4.415, "c": 6.873, "beta": 106.41}, "sites": [["Sb", "2a", 0, 0, 0], ["Sb", "4i", 0.2545, 0, 0.7504], ["Te", "4i", 0.3935, 0, 0.1741], ["S", "4i", 0.1521, 0, 0.3395]], "relaxed_in": "r²SCAN+rVV10", "starting_structure": "a calculated one from the Alexandria database"}, "values": {"mean_charges_e": {"Sb": 0.82, "Te": -0.38, "S": -0.85}, "charges_of_unlike_sites_e": {"Sb1": 0.72, "Sb2": 0.87}, "mean_basin_volumes_Å3": {"Sb": 24.1, "Te": 38.4, "S": 28.3}}, "ground_state": {"method": "r²SCAN+rVV10", "program": "our DFT code", "energy_above_hull_meV_per_atom": 119, "magnetic_order": "none"}, "run_times": {"this_property": ["Our DFT code, r²SCAN+rVV10 single point with Bader charges (7 atoms, 432 k-points): 10 s on 16 vCPUs (AMD EPYC)."]}}